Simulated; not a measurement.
{"formula": "CoPS3", "space_group": "C2/m", "property": "relaxed structure and ground state", "method": {"name": "r²SCAN+D3", "program": "dft", "in_general": "The crystal is relaxed with density functional theory in a plane-wave PAW code, using r²SCAN+D3, with spin. That is r²SCAN, a meta-GGA functional, with the D3(BJ) correction for dispersion forces. DFT starts from a learned potential's guess (PET-MAD or PET-OMat) where that lies near the starting structure, and from the starting structure too where the guess goes far. A few collinear magnetic orders are tried wherever a moment survives, and the relaxation keeps the starting symmetry unless such an order lowers it. All this is at 0 K, for perfectly ordered crystals, without zero-point energy, spin–orbit coupling or a Hubbard U. D3 adds an attraction between pairs of atoms, whose strength goes by their elements and their numbers of neighbours. It is used with Becke–Johnson damping and without its three-body term. D4 has one, but its pair terms differ too, since they depend on charges and have other fitted numbers. In the binding between layers, chains or molecules, that difference outweighed the triples in about half of 38 crystals that we compared. For some elements the pairs' strength can change abruptly with the number of neighbours, which put steps of up to 75 meV per atom in the energies of their measured crystals as we scaled the cells. Such steps turned up with Cr, Mn, Fe, Co, Ni, Ge, Mo, Tc, Ru, Pd, In, Sn, W, Re, Tl and Pb, though seldom with some of them."}, "notes": ["The dispersion term of r²SCAN+D3 can change abruptly with an atom's number of neighbours. As we scaled measured crystals' cells, this put steps of up to 15 meV per atom in the energies of some with Co. We didn't check this crystal or its elements' references for such a step. One could make its cell and energy wrong."], "caution": "Some of these results are doubtful; see the notes after them.", "structure": {"cell": {"a": 5.861, "b": 10.194, "c": 6.589, "beta": 107.49}, "sites": [["Co", "4g", 0, 0.169, 0], ["P", "4i", 0.4414, 0, 0.8273], ["S", "4i", 0.243, 0, 0.2416], ["S", "8j", 0.2487, 0.1689, 0.7561]], "relaxed_in": "r²SCAN+D3", "starting_structure": "a calculated one from the Materials Project", "before_relaxation": {"space_group": "C2/m", "cell": {"a": 5.77, "b": 9.993, "c": 6.86, "beta": 106.34}, "sites": [["Co", "4g", 0, 0.1667, 0], ["P", "4i", 0.4443, 0, 0.8357], ["S", "4i", 0.2189, 0, 0.2182], ["S", "8j", 0.25, 0.1773, 0.7826]]}}, "values": {"volume_Å3_per_atom": 18.77, "density_g_per_cm3": 3.29, "formation_energy_eV_per_atom": -0.381, "band_gap_eV": 0.84, "least_direct_gap_eV": 0.88, "magnetic_order": "antiferromagnetic", "net_spin_moment_μB_per_formula_unit": 0.0, "largest_atomic_spin_moment_μB": 2.43}, "notes_on_the_results": {"notes": ["Relaxed CoPS₃: space group C2/m, 10 atoms in the primitive cell, 18.77 Å³ per atom, 3.29 g/cm³", "Neighbours: Co has 6 S (2 at 2.46, 2 at 2.47 and 2 at 2.48 Å) [CoS₆ octahedron, angles 85 to 96°]. P has 3 S (1 at 2.03 and 2 at 2.04 Å) and 1 P at 2.17 Å. S1 has 1 P at 2.03 Å and 2 Co at 2.48 Å. S2 has 1 P at 2.04 Å and 2 Co at 2.46 and 2.47 Å. The shortest Co–Co distance is 3.36 Å.", "The strongest bonds, judged by their lengths, form layers, and the shortest contact between those is P–S at 3.68 Å.", "Formation energy: −0.381 eV per atom, from ferromagnetic fcc Co (space group Fm-3m; r²SCAN+D3 puts this form 24 meV per atom lower than hcp Co), black P (space group Cmce; measured enthalpies usually start from red P or else from white P, which lies higher) and orthorhombic S₈ (space group Fddd).", "D3's coefficients for Co aren't steady in this crystal. As its lengths go from 85% to 102%, their change moves D3's energy by 10.0 meV per atom, by the program s-dftd3. In our tests of HSE06+D3, crystals in which it moved by over 8 meV per atom typically came out 2% larger in volume than in r²SCAN+rVV10, and others 3% smaller. So this cell and its energy may be false.", "Magnetism: antiferromagnetic, with no net moment. Spins are parallel out to 3.36 Å, and opposed in all of the Co–Co pairs at 3.45 Å. The moments within atomic spheres, whose radii are about 0.4 of each atom's shortest bond and so grow with it, are Co ±2.43, S2 ±0.06 μB.", "This is the lowest state found from 24 collinear starts. On one structure close to the final one, rougher runs with fewer k-points give the states these energies in meV per Co, by the share of Co–Co pairs that are opposed: this order (none at 3.38 Å, all at 3.41 Å and all at 6.57 Å), −38; none at 3.38 Å, all at 3.41 Å and none at 6.57 Å, −37; all at 3.38 Å, all at 3.41 Å and half at 6.57 Å, −25; none at 3.38 Å, none at 3.41 Å and all at 6.57 Å, −7.8; parallel, 0. With each relaxed and with the full k-points, this state lies 39 meV per Co below parallel spins. The list leaves out further states, from +10.0 up.", "Band gap (r²SCAN+D3): 0.84 eV, indirect. The least direct gap is 0.88 eV. That is in the zone of the magnetic cell, which is twice as large as the crystal's primitive cell and folds its bands."], "on_the_method": {"caveats": ["D3's coefficients for Co aren't steady in this crystal. As its lengths go from 85% to 102%, their change moves D3's energy by 10.0 meV per atom, by the program s-dftd3. In our tests of HSE06+D3, crystals in which it moved by over 8 meV per atom typically came out 2% larger in volume than in r²SCAN+rVV10, and others 3% smaller. So this cell and its energy may be false.", "D3's coefficients change steeply with this crystal's size, which may have given it a false cell, energy, modulus or magnetic order."]}}, "run_times": {"this_calculation": ["The learned potential PET-OMat, first guess at the structure, which DFT may not use (10 atoms): 9 s on 4 vCPUs (AMD EPYC).", "r²SCAN+D3 single point, 2 runs (10 atoms): 11 s (180 k-points, light settings) and 15 s (48 k-points, spin-polarised) on 4 vCPUs (Intel Xeon).", "r²SCAN+D3 single point, 28 runs (spin-polarised, light settings): from 5 s (20 atoms, 90 k-points) to 24 s (20 atoms, 96 k-points) on 16 vCPUs, summing to 4.7 min.", "r²SCAN+D3 relaxation, 12 runs (spin-polarised): from 9 s (10 atoms, 100 k-points, 9 steps) to 3.0 min (20 atoms, 280 k-points, 5 steps) on 16 vCPUs, summing to 7.8 min.", "r²SCAN+D3 relaxation (10 atoms, 100 k-points, spin-polarised, 11 steps): 4.8 min on 16 vCPUs (Intel Xeon).", "r²SCAN+D3 single point with band energies, 2 runs (20 atoms, 120 k-points, spin-polarised): 21 s (bands at 32 k-points) and 2.1 min (bands at 118 k-points) on 16 vCPUs.", "s-dftd3, D3 dispersion energies at several volumes (10 atoms): 1 s on 4 vCPUs (AMD EPYC).", "Together these used 5.3 vCPU-hours."]}}